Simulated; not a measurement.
{"formula": "Y4NpS5", "space_group": "I4/mmm", "property": "band gap", "method": {"name": "HSE06, without phonons or spin–orbit coupling", "program": "dft", "known_error": "In our tests HSE06 left no gap in two magnets that are measured to have one of about 1 eV or more."}, "notes": ["The calculation keeps the crystal's symmetry, so it could miss a gap that needs orbitals or charges to order, or atoms to pair.", "The remaining notes are on the crystal's structure and ground state.", "A partly filled 5f shell has several states in r²SCAN, and a calculation can end in one that is up to 0.1 eV per atom above the lowest, with another gap and another ranking of the magnetic orders. In our tests, r²SCAN's volumes for metals with moments on uranium, plutonium or americium ran from 6% too small to 15% too large.", "The ground state's moments on neptunium are the spins alone, without the orbital moments that spin–orbit coupling brings. The real moments on neptunium, and their order, may be quite different, and in many such metals they vanish.", "DFT can miss strong correlation in the 5f bands of neptunium, so the real states at the Fermi level may be quite different.", "r²SCAN can give a metal moments that are too large, or that the real one lacks, and can choose the wrong order."], "caution": "The crystal's structure or ground state is in some doubt; see the notes after the results.", "structure": {"cell": {"a": 3.926, "c": 27.699}, "sites": [["Y", "4e", 0, 0, 0.1997], ["Y", "4e", 0, 0, 0.4008], ["Np", "2a", 0, 0, 0], ["S", "2b", 0, 0, 0.5], ["S", "4e", 0, 0, 0.1012], ["S", "4e", 0, 0, 0.2999]], "relaxed_in": "r²SCAN", "starting_structure": "a calculated one from the Alexandria database"}, "values": {"band_gap_eV": 0.0}, "ground_state": {"method": "r²SCAN", "program": "dft", "energy_above_hull_meV_per_atom": 2, "band_gap_eV": 0.0, "band_gap_with_spin_orbit_eV": 0.0, "magnetic_order": "antiferromagnetic"}, "notes_on_the_results": {"notes": ["The remaining notes are on the crystal's structure and ground state.", "In its magnetic order, a distortion strains the crystal by up to 0.3%, which is averaged out in the structure that is given."]}, "run_times": {"this_property": ["HSE06 single point with band energies, 2 runs (20 atoms, 49 k-points, bands at 17 k-points, spin-polarised): 11 to 14 min each on 32 vCPUs (AMD EPYC).", "PBEsol+U single point, 3 runs (20 atoms, 10 k-points, spin-polarised): 10 to 47 s each on 4 vCPUs, summing to 72 s.", "PBEsol+U search for the lowest filling of the orbitals (20 atoms, 10 k-points, spin-polarised, light settings): 62 s on 4 vCPUs (Intel Xeon).", "HSE06 single point with band energies, with its SCF unconverged, 2 runs (20 atoms, 49 k-points, bands at 17 k-points, spin-polarised): 2.1 to 6.2 min each on 32 vCPUs.", "Together these used 18 vCPU-hours."]}}